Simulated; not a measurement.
{"formula": "Ba4Sr4Cu5Co3O24", "space_group": "P1", "property": "band gap", "method": {"name": "HSE06, without phonons or spin–orbit coupling", "program": "dft", "known_error": "In our tests HSE06 left no gap in two magnets that are measured to have one of about 1 eV or more."}, "notes": ["The calculation keeps the crystal's symmetry, so it could miss a gap that needs orbitals or charges to order, or atoms to pair.", "The remaining notes are on the crystal's structure and ground state.", "r²SCAN+U can choose the wrong magnetic order, or give one to a crystal that really has none."], "caution": "Some of these results are doubtful; see the notes after them.", "structure": {"cell": {"a": 7.806, "b": 7.789, "c": 7.782, "alpha": 90.1, "beta": 90.02, "gamma": 90.05}, "sites": [["Ba", "1a", 0, 0, 0], ["Ba", "1a", 0.0009, 0.4961, 0.4966], ["Ba", "1a", 0.5078, 0.4954, 0.4961], ["Ba", "1a", 0.5067, 0.496, 1.0001], ["Sr", "1a", 0.5093, 0.0009, 0.4955], ["Sr", "1a", 0.51, 0.0014, 0.0018], ["Sr", "1a", 0.9963, 0.0019, 0.4949], ["Sr", "1a", 0.9978, 0.4942, 0.0019], ["Cu", "1a", 0.2535, 0.2477, 0.2482], ["Cu", "1a", 0.7536, 0.247, 0.2482], ["Cu", "1a", 0.7535, 0.2466, 0.7484], ["Cu", "1a", 0.7537, 0.7492, 0.2483], ["Cu", "1a", 0.754, 0.7488, 0.7486], ["Co", "1a", 0.2532, 0.2459, 0.7483], ["Co", "1a", 0.2536, 0.7523, 0.2484], ["Co", "1a", 0.2538, 0.752, 0.7481], ["O", "1a", 0.0044, 0.2461, 0.249], ["O", "1a", 0.0027, 0.2463, 0.7478], ["O", "1a", 0.0038, 0.7501, 0.2483], ["O", "1a", 0.0245, 0.7481, 0.7487], ["O", "1a", 0.2502, 0.5003, 0.2444], ["O", "1a", 0.2528, 0.482, 0.7502], ["O", "1a", 0.2537, 0.2402, 0.503], ["O", "1a", 0.2536, 0.2464, 0.9933], ["O", "1a", 0.2544, 0.7507, 0.0112], ["O", "1a", 0.2536, 0.7544, 0.4857], ["O", "1a", 0.2537, 0.0108, 0.7463], ["O", "1a", 0.2559, 0.9978, 0.2514], ["O", "1a", 0.4832, 0.7563, 0.748], ["O", "1a", 0.5044, 0.2381, 0.7486], ["O", "1a", 0.5035, 0.7567, 0.2491], ["O", "1a", 0.5026, 0.2366, 0.2482], ["O", "1a", 0.7496, 0.9954, 0.7435], ["O", "1a", 0.7495, 0.9983, 0.2525], ["O", "1a", 0.7532, 0.2376, 0.498], ["O", "1a", 0.7529, 0.2452, 0.9986], ["O", "1a", 0.7519, 0.752, 0.9959], ["O", "1a", 0.754, 0.7597, 0.501], ["O", "1a", 0.759, 0.4982, 0.2431], ["O", "1a", 0.7594, 0.5002, 0.7538]], "relaxed_in": "r²SCAN+U (U = 2.3 eV on Co)", "starting_structure": "a calculated one from the Materials Project"}, "values": {"band_gap_eV": 0.0, "sizes_of_the_largest_moments_within_atomic_spheres_μB": {"Co": 2.69, "Cu": 0.83, "O": 0.55}}, "ground_state": {"method": "r²SCAN+U", "program": "dft", "energy_above_hull_meV_per_atom": 158, "band_gap_eV": 0.0, "magnetic_order": "antiferromagnetic"}, "notes_on_the_results": {"notes": ["HSE06's state is the lower of two that were found with the d or f orbitals filled differently, by 4 meV per atom.", "HSE06's run for the gap ends with other moments than the ground state's: the moment on one Cu goes from 0.01 to 0.68 μB.", "The remaining notes are on the crystal's structure and ground state.", "The crystal comes out as a metal with its U, which suits insulators: a U favours moments, and an order of charges or orbitals that would open a gap can be missed."]}, "run_times": {"this_property": ["HSE06 single point with band energies, 2 runs (80 atoms, 9 k-points, bands at 3 k-points, spin-polarised): 11 min each on 32 vCPUs (Intel Xeon).", "PBEsol+U single point, 8 runs (80 atoms, 4 k-points, spin-polarised): 36 s to 1.9 min each on 16 vCPUs (Intel Xeon), summing to 8.6 min.", "PBEsol+U search for the lowest filling of the orbitals (80 atoms, 4 k-points, spin-polarised, light settings): 26 min on 16 vCPUs (Intel Xeon).", "Together these used 21 vCPU-hours."]}}